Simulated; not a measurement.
{"formula": "CaBi2ZrO6", "space_group": "R3", "property": "band gap", "method": {"name": "HSE06, without phonons or spin–orbit coupling, but for the values that name the coupling", "program": "dft", "known_error": "In our tests on 56 compounds of Tl, Pb or Bi, HSE06 without spin–orbit coupling missed the measured gap by 0.5 eV on average, and was usually too wide."}, "notes": ["HSE06's band edges were sought on its k-mesh, at points where the ground state's bands lie at or near their edges, and where its own levels pointed to a narrower gap. So a place that symmetry doesn't fix is usually taken from those bands, and is only rough.", "The change that spin–orbit coupling makes to the gap is from HSE06 made self-consistent with it.", "In our tests on 16 gaps under 4 eV, HSE06 with the coupling was 0.2 eV narrower than measured on average, and it can be 1 eV narrower in an ionic crystal.", "Coordinates of k are in the reciprocal axes of the conventional cell."], "values": {"band_gap_eV": 4.3, "gap_type": "indirect", "valence_top_at": "near k = (0.29, 0, 1.43)", "conduction_bottom_at": "zone-boundary point k = (0, 0.5, 1)", "least_direct_gap_eV": 4.4, "least_direct_gap_at": "zone-boundary point k = (0, 0.5, 1)", "band_gap_with_spin_orbit_eV": 3.71, "least_direct_gap_with_spin_orbit_eV": 3.77}, "structure": {"cell": {"a": 5.932, "c": 14.879}, "sites": [["Ca", "3a", 0, 0, 0], ["Bi", "3a", 0, 0, 0.2172], ["Bi", "3a", 0, 0, 0.714], ["Zr", "3a", 0, 0, 0.5042], ["O", "9b", 0.0148, 0.4199, 0.7804], ["O", "9b", 0.0271, 0.7503, 0.6087]], "relaxed_in": "r²SCAN", "starting_structure": "a calculated one from the Alexandria database"}, "ground_state": {"method": "r²SCAN", "program": "dft", "energy_above_hull_meV_per_atom": 46, "band_gap_eV": 3.61, "band_gap_with_spin_orbit_eV": 3.03, "magnetic_order": "none"}, "run_times": {"this_property": ["HSE06 single point with band energies, 2 runs (10 atoms): 14 s (3×3×3 k-mesh, bands at 4 k-points) and 22 s (50 k-points, bands at 3 k-points) on 16 vCPUs (AMD EPYC).", "HSE06+SOC single point with band energies (10 atoms, 3×3×3 k-mesh, bands at 4 k-points): 88 s on 16 vCPUs (AMD EPYC).", "Together these used 33 vCPU-minutes."]}}